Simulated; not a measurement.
{"formula": "NiTeO4", "space_group": "Imma", "property": "effective masses", "method": {"name": "r²SCAN+U without spin–orbit coupling or phonons, as the bare bands' conductivity masses, averaged over each edge's carriers at 300 K", "program": "The DFT code and BoltzTraP2 26.3.1"}, "notes": ["A carrier's mass is the harmonic mean over directions.", "The distance to the next band is the least at one k-point, among the states within 0.1 eV of the edge.", "The moments are held in their order, which a real crystal may have lost at 300 K. Another order, even of nearly the same energy, can halve or double a heavy mass.", "Values are capped at 50 mₑ. A heavier mass is only rough, and the interpolation's noise can make it far too light.", "These masses can depend strongly on the U, and with the same U two codes differed by a quarter in one of our tests. Real carriers in such a crystal may hop as small polarons, which are left out.", "The remaining notes are on the crystal's structure and ground state.", "In our tests on oxides of divalent Mn or Ni, the gap in r²SCAN with a U was mostly too narrow, by up to 1.8 eV.", "r²SCAN+U can choose the wrong magnetic order, or give one to a crystal that really has none."], "caution": "Some of these results are doubtful; see the notes after them.", "structure": {"cell": {"a": 6.013, "b": 6.079, "c": 8.602}, "sites": [["Ni", "4c", 0.25, 0.25, 0.25], ["Te", "4a", 0, 0, 0], ["O", "8h", 0, 0.0224, 0.2174], ["O", "8i", 0.2192, 0.25, 0.0024]], "relaxed_in": "r²SCAN+U (U = 2.4 eV on Ni)", "starting_structure": "a calculated one from the Alexandria database"}, "values": {"electron_mass_mₑ": 0.58, "electron_masses_by_direction_mₑ": {"along b": 0.42, "along c": 0.66, "along a": 0.8}, "electron_density_of_states_mass_mₑ": 0.59, "effective_density_of_conduction_states_at_300_K_per_cm3": 1.1e+19, "distance_to_the_next_conduction_band_of_its_spin_eV": 0.91, "hole_mass_mₑ": 3.2, "hole_masses_by_direction_mₑ": {"along a": 1.1, "along b": "over 50", "along c": "over 50"}, "hole_density_of_states_mass_mₑ": 8.3, "effective_density_of_valence_states_at_300_K_per_cm3": 6e+20, "distance_to_the_next_valence_band_of_its_spin_eV": 0.08}, "ground_state": {"method": "r²SCAN+U", "program": "dft", "energy_above_hull_meV_per_atom": 169, "magnetic_order": "antiferromagnetic"}, "notes_on_the_results": {"notes": ["Holes: 1.10 mₑ along a, 97 along b and 190 along c, with a harmonic mean of 3.24. Their density-of-states mass, with all bands and valleys, is 8.34 mₑ. At the edge's own wavevector, the next band of its spin lies 0.13 eV lower. Among the states within 0.1 eV of the edge, that vertical distance falls to about 0.08 eV.", "The magnetic cell is twice as large as the crystal's primitive cell. That folds the bands, so the next band can be the same one, brought from another wavevector.", "The remaining notes are on the crystal's structure and ground state.", "The crystal lies 169 meV per atom above another structure of this formula, one from the Materials Project in space group P2_1/c."], "on_the_method": {"known_error": "We have no test on magnets or on bands as narrow as its holes', whose masses depend strongly on the functional and the U, and whose real carriers often hop as small polarons."}}, "run_times": {"this_property": ["r²SCAN+U single point with band energies, 7 runs (24 atoms, 108 k-points, spin-polarised): from 14 s (bands at 1 k-point) to 61 s (bands at 320 k-points) on 16 vCPUs (AMD EPYC), summing to 4.7 min.", "BoltzTraP2, band interpolation and Boltzmann transport (24 atoms, 10 bands, 439 irreducible k-points): 20 s on 4 vCPUs (AMD EPYC).", "Together these used 76 vCPU-minutes."]}}